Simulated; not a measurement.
{"property": "adsorption energy", "adsorbate": "Si2H6", "adsorbate_name": "disilane", "adsorbate_formula": "H6Si2", "surface": "bare Cu(111)", "series": ["Adsorption of the silanes on bare Cu(111), changing the number of Si", "Adsorption of Si2H6 on the close-packed faces of bare metals, changing the metal", "Adsorption of Si2H6 on the metals, nitrides and oxides that meet in selective deposition, changing the surface"], "definition": "The energy of the slab with one adsorbate, less those of the relaxed clean slab and the free adsorbate, so that a negative one means binding. It has no zero-point, thermal or spin–orbit term.", "method": "Plane-wave PAW DFT, with a dipole correction and Gaussian smearing of 0.2 eV, extrapolated to none. r²SCAN+rVV10 relaxed the slabs at a cutoff of 570 eV with a shifted 2×2 mesh, and their energies are single points with a shifted 4×4 mesh. rev-vdW-DF2, vdW-DF2 and RPBE each relaxed the lowest structure and its references again, with no search of its own (so a looser form may be lower in it) and with the slab scaled to its own lattice, at 510 eV (570 for vdW-DF2). The free adsorbate is in a box, at Γ with 0.01 eV of smearing. The DFT code's cutoffs are the middle of a smooth edge, and its single points have its search for lower electronic states. The slab's runs have no spin.", "slab": "The slab was cut from the bulk crystal, with 4 atomic layers. The lowest 2 are held at the bulk's places. Its cell has 64 Cu, and one adsorbate on one side, which is 1.14 per nm².", "search": "The learned potential PET-MAD with D3 and another learned potential proposed poses from 240 starts and 48 further moves. DFT took a few steps in 8 trials, and went on to relax 3. The search was for the whole molecule, and didn't look for its reactions, whose products may lie much lower. Starts were put in contact, so a barrier may lie between the gas and a structure here.", "known_errors": "Against 16 measured energies of NH₃ and small organic molecules on Cu, Ag, Au and Pt, r²SCAN+rVV10 failed our check. It missed them by 0.22 eV on average (31% of their mean), always binding too strongly, and changes between like cases by 0.22 eV (42%). The other methods' errors in the energies were 11% in rev-vdW-DF2, 34% in vdW-DF2 and 55% in RPBE (4 cases). None of those adsorbates had Si. Against the RPA on its own structures, on Cu, Ru, Mo and TiN, r²SCAN+rVV10 bound molecules more strongly by 0.42 eV on average (44%, in 38 cases), and atoms and radicals by 0.45 eV (12%, in 17). rev-vdW-DF2 did so by 21% and 13%. In 70 random cases, two searches that were at least as thorough as this one differed by over 0.05 eV in five (by up to 1.2 eV, or about 50%), and in a sixth only one of them found a minimum with the molecule whole. So a lower structure is missed in a few per cent or more. In 25 cases, 1.3 to 2 times the area moved the energy by 0.02 eV on average (1%), and 0.19 at most. On ten metallic faces two more held layers moved CO's and O's energies by 0.06 eV on average (2%), and by 0.13 at most.", "doubts": ["Some of these results are doubtful; see the notes after them."], "adsorption_energy_eV": {"r²SCAN+rVV10": -1.49, "rev-vdW-DF2": -1.03, "vdW-DF2": null, "RPBE": -0.11}, "why_null": {"vdW-DF2": "It didn't keep this form in that functional. It is split into 2 × SiH3 (bonded to the surface's Cu). Within the adsorbate 1 Si–Si bond opened."}, "agreement": "The 3 functionals agree on the sign. They span 1.38 eV, or 93% of r²SCAN+rVV10's value.", "lower_product_from_another_start": {"about": "So in r²SCAN+rVV10 the whole adsorbate is at best metastable. The barrier to this wasn't calculated and may be high, and other products may lie lower.", "binding": "It is split into 2 × SiH3 (bonded to the surface's Cu). Within the adsorbate 1 Si–Si bond opened.", "energy_from_the_same_zero_eV": {"r²SCAN+rVV10": -1.69, "rev-vdW-DF2": -1.22, "vdW-DF2": -0.14, "RPBE": -0.27}}, "in_r²SCAN+rVV10": {"geometry": {"about": "A bond here is a distance within 0.4 Å of the sum of two covalent radii, or 0.3 Å with H.", "binding": "1 of its Si is bonded to 3 Cu of the surface; 1 of its Si is bonded to 2 Cu of the surface; 3 of its H are each bonded to 1 Cu of the surface.", "bonds_to_the_surface": {"adsorbate Si (which had bonds to 3 H and 1 Si) to surface Cu": {"ang": [2.3, 2.31, 2.33, 2.34, 2.42], "bond_index_ICOBI": [0.28, 0.2, 0.22, 0.28, 0.15]}, "adsorbate H (which had bonds to 1 Si) to surface Cu": {"ang": [1.68, 1.71, 1.81], "bond_index_ICOBI": [0.09, 0.08, 0.06]}}, "height_of_its_lowest_Si_over_the_outermost_Cu_ang": 1.88, "its_most_changed_bonds_free_and_adsorbed_ang": {"Si–Si": [[2.335, 2.801]], "Si–H": [[1.485, 1.624], [1.485, 1.607], [1.485, 1.566], [1.485, 1.493]]}, "largest_move_in_the_slab_but_for_H_ang": {"Cu": 0.15}, "shortest_distance_to_its_periodic_images_ang": 4.24}, "parts_of_the_energy_eV": {"straining_the_slab": 0.15, "straining_the_adsorbate": 2.36, "between_its_periodic_images_without_the_slab": 0.0, "joining_the_two_in_those_shapes": -4.0}, "rVV10's_term_within_the_whole_eV": -0.47, "bader_charges_e": {"warning": "Some basins in these runs were ill defined or lay off the nuclei, so these charges are less sure than usual.", "net_on_the_adsorbate's_atoms": -0.04, "at_its_closest_bonds_before_and_after": {"adsorbate Si (which had bonds to 3 H and 1 Si)": [2.05, 1.84], "adsorbate H (which had bonds to 1 Si)": [-0.68, -0.58], "surface Cu": [-0.03, -0.18]}}, "dipole_of_the_free_adsorbate_debye": 0.0, "work_function_clean_and_covered_eV": [4.93, 4.48], "d_band_centre_of_the_clean_site_from_the_fermi_level_eV": {"Cu": -2.6}, "other_relaxed_structures": [{"binding": "2 of its Si are each bonded to 3 Cu of the surface; 2 of its H are each bonded to 1 Cu of the surface.", "closest_bonds": ["adsorbate Si (which had bonds to 3 H and 1 Si) to surface Cu, 2.33 Å", "adsorbate Si (which had bonds to 3 H and 1 Si) to surface Cu, 2.33 Å"], "energy_from_the_same_zero_eV": -1.46}], "structure": {"about": "In Å, from the slab's nearest atom, with z along the outward normal.", "cell_ang": [[10.07, 0.0, 0.0], [-5.035, 8.721, 0.0], [0.0, 0.0, 27.0]], "adsorbate": ["Si -1.20 0.01 2.00", "H -1.21 1.22 2.87", "H -1.32 -1.17 2.89", "H 0.39 -0.02 1.64", "Si -3.92 0.64 1.82", "H -4.01 2.20 1.82", "H -3.75 0.31 3.26", "H -5.45 0.19 1.66"], "nearest_atoms_of_the_slab": ["Cu 0.00 0.00 0.00", "Cu -5.16 -0.05 -0.01", "Cu -3.84 2.26 0.02", "Cu -2.55 -0.01 0.08", "Cu 2.46 0.00 -0.10", "Cu -6.39 2.22 -0.11", "Cu 1.22 -2.21 -0.08", "Cu 1.21 2.22 -0.09", "Cu -1.32 -2.19 -0.07", "Cu -1.29 2.22 -0.08", "Cu -5.10 4.39 -0.08", "Cu -6.36 -2.21 -0.08", "Cu -2.57 4.38 -0.07", "Cu -3.84 -2.20 -0.07", "Cu -3.81 0.72 -2.01", "Cu -6.32 0.72 -2.10", "Cu 1.21 0.73 -2.10"]}}, "as_the_other_functionals_relaxed_it": {"rev-vdW-DF2": {"lattice_longer_by_percent": 1.3, "binding": "2 of its Si are each bonded to 2 Cu of the surface; 2 of its H are each bonded to 1 Cu of the surface.", "bond_from_its_Si_to_Cu_ang": 2.37}, "RPBE": {"lattice_longer_by_percent": 3.2, "binding": "2 of its Si are each bonded to 2 Cu of the surface; 2 of its H are each bonded to 1 Cu of the surface.", "bond_from_its_Si_to_Cu_ang": 2.39}}, "orbital_levels_from_the_vacuum_eV": {"about": "An empty level within 1.2 eV of the vacuum is left out.", "r²SCAN+rVV10": {"free_adsorbate": {"highest_filled": -7.5}}}, "notes_on_the_results": {"doubts": ["It counts as whole, but has 1 Si–Si bond stretched by over 18%, and so has gone part of the way to a reaction."]}, "runs_below": "They are those on the slab with its adsorbate, and any that ran out of memory. The references' had like inputs, and are left out with their warnings. The first steps were stopped after six on purpose, which the DFT code can call a failure.", "run_times": ["relaxations with a learned potential, and not DFT (72 atoms): 7 s on one shared H100.", "search for poses with the learned potential PET-MAD-S 1.6.0 and D3 (72 atoms): 1,682 s on 16 vCPUs (AMD EPYC).", "r²SCAN+rVV10 first steps from several poses in the DFT code, 2 runs (72 atoms): 697 to 720 s each on 8 vCPUs (AMD EPYC).", "r²SCAN+rVV10 relaxation (72 atoms): 191 s on 8 vCPUs (AMD EPYC).", "r²SCAN+rVV10 single point, 4 runs (72 atoms): 256 to 638 s each on 16 vCPUs (AMD EPYC).", "rev-vdW-DF2 relaxation, 2 runs (72 atoms): 186 to 281 s each on 8 vCPUs (AMD EPYC).", "rev-vdW-DF2 single point, 2 runs (72 atoms): 74 to 159 s each on 16 vCPUs (AMD EPYC, Intel Xeon).", "vdW-DF2 relaxation, 2 runs (72 atoms): 353 to 538 s each on 8 vCPUs (AMD EPYC).", "vdW-DF2 single point, 2 runs (72 atoms): 98 to 222 s each on 16 vCPUs (AMD EPYC, Intel Xeon).", "RPBE relaxation, 2 runs (72 atoms): 186 to 201 s each on 8 vCPUs (AMD EPYC).", "RPBE single point, 2 runs (72 atoms): 68 to 72 s each on 16 vCPUs (AMD EPYC, Intel Xeon)."]}